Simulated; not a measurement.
{"subject": "A step of wet etching: the Ge–O bond of Ge(OH)₃–OSiH₃, attacked in water by H₃PO₄, with 3 further water molecules", "context": "The cluster is a free molecule that stands for one site of SiGe's oxide, with no lattice to hold it. The etchant is met in hot phosphoric acid. Clusters and etchants are crossed systematically, so this needn't be a workable etch, and one step's rate isn't a film's etch rate.", "cluster_smiles": "[OH][Ge:1]([OH])([OH])[O:2][SiH3]", "etchant_smiles": "[OH:3]P(O)(O)=O", "numbered_atoms": "1 is the centre, 2 leaves it, and 3 or an atom like it attacks. Protons on N, O, S and halogens are free to move, so the names are of the starting forms.", "total_charge": 0, "method": {"search": "A learned potential (OrbMol-v2), with a correction for the solvent that we fitted to DFT, searched at random for the complexes, intermediates and saddles, with protons passing directly or by way of the other molecules. It kept only paths on which the named etchant breaks the named bond, though a water may bind the centre too, and which leave the cluster's other bonds whole. So an attack by another of the molecules, on another bond or on a capping group may be faster. Most of that search ran on a quicker network that we taught to copy the potential, which then refined the lowest. All structures are closed shells, so no path by way of radicals, or of the solid's own electrons and holes, was searched.", "structures_and_vibrations": "B3LYP-D4 in PySCF, in a C-PCM continuum of water with SMD's radii (but at least 2 Å for metals), then converged the lowest candidates, followed each saddle downhill to both its ends by relaxations in short steps, and gave the vibrations, by differences of its forces. Its basis is def2-SVP on H to F, and def2-TZVP on heavier atoms without the main groups' f functions, with diffuse functions on N, chalcogens and halogens. Every structure, vibration and energy here is from DFT or beyond. ", "energies": "Final energies are single points by PySCF, in the def2-TZVPD basis with density fitting, in SMD's continuum of water at 25 °C, with SMD18's radii for Br and I and at least 2 Å for each metal. Elements past Kr have def2's scalar-relativistic core potentials, and there is no other relativity, no spin–orbit coupling and no counterpoise correction. The second continuum is C-PCM, with 1.2 times the van der Waals radii (1.32 Å for H, and at least 2.4 Å for metals) and no surface tensions. The values in a vacuum are on the same structures. There most ions with two or more negative charges don't bind their last electrons, which only the basis holds in. CCSD(T) is a composite estimate of its basis limit in a vacuum, with ωB97M-V's solvation energy added: Hartree–Fock in quadruple zeta, MP2's correlation extrapolated from triple and quadruple zeta (both by PySCF), and Psi4's DLPNO-CCSD(T) less its local MP2 in triple zeta, with its normal cut-offs, but for a tight one on pairs and looser ones on triples. The bases are jun-cc-pV(n+d)Z for H, B to F and Al to Cl, cc-pwCVnZ for the d block, and aug-cc-pwCVnZ less its highest diffuse shell for the heavier p block, with core potentials from Cu on. The d block's outer cores and the heavier p block's d shells are correlated, and other cores are frozen. On 14 small reactions of ours, the local approximation was 0.014 eV (0.6% of their mean size) from canonical CCSD(T) on average, and at most 0.04 eV (3%), and bound every complex a little too weakly.", "charges_and_bond_orders": "Charges, Wiberg's bond orders (both in intrinsic atomic orbitals) and frontier levels are ωB97M-V's in SMD. Atoms are numbered by their lines in that point's own structure, and angles are in degrees.", "free_energies": "A free energy adds to each method's energy the zero-point and thermal terms of a rigid rotor and harmonic oscillator, with Grimme's free-rotor entropy for soft modes, at 1 mol/L. Each state is the lowest arrangement that was found for it, with no symmetry number or entropy of conformers, so values are for one bond. Changes of conformer and of hydrogen bonds, the moves of protons away from an intermediate's centre or within the reactants' and products' complexes, and a metal's uptake of water are all taken to be fast.", "barriers_and_rates": "The barrier is the largest rise in free energy along the path, from the separate reactants, their complex, or any intermediate that is reached before that rise's top. B3LYP-D4, with estimated thermal terms, judges which minima off the path are so reached. But where such a minimum seemed deep enough to raise the barrier, and its way in lay within about 30 kJ/mol of that top, ωB97M-V at 25 °C settles it for all methods. Every method's barrier is along the path that is lowest by ωB97M-V, which needn't be its own lowest. Rates are Eyring's, with no tunnelling or recrossing. The continuum is that of pure water at 25 °C at every temperature, which is a rough stand-in for a hot or concentrated bath, and its own entropy is counted in the energy. Bringing molecules together costs a gas's entropy here, so a barrier from the separate reactants probably grows too fast with temperature, by roughly 15 kJ/mol in 100 K, and these rates give no reliable activation energy."}, "known_errors": "These calculations missed their check against measurements, in every method. On 31 measured rates of molecules in water, ωB97M-V's barriers are 13 kJ/mol (17%) off on average, which is over a hundredfold in rate. It orders 49 of 53 clearly different pairs of molecules' rates rightly, but its differences are about as far off as the measured ones are large. Against 19 etch rates of Si, Ge and their compounds, each taken as one site's barrier, it's 27 kJ/mol (30%) off, and orders only 16 of 21 clear pairs rightly, so it doesn't predict selectivities. Its 22 activation energies are 30 kJ/mol (51%) too low on average. No molecule tested an oxidation, fluoride's attack on Si, or any bond of Si or Ge but Si–O, and nothing tested HfO₂, ZrO₂, a low-k film or any III–V compound but AlN. In our own tests, three new searches in place of the one, with an earlier and less thorough way of following them up, moved 102 barriers by 4 kJ/mol (6%) on average, 13 of them by over 10, and by at most 26. Converging and vibrating the structures again in a triple-zeta basis on every atom moved 21 smaller cases' barriers by 1.2 kJ/mol (1.4%) on average, and by at most 4. The forces leave out the grid's response. Adding it, on a finer grid, moved 34 structures' free energies by 0.3 kJ/mol on average (0.4% of a typical barrier), and by at most 3.", "separate_reactants": {"about": "The zero of every level is the cluster alone at 1 mol/L, and the etchant together with its waters at 1 mol/L, each in the continuum.", "cluster": {"centre": "Ge2", "centre's_charge": 1.8, "centre's_neighbours": [{"atoms": "Ge2–O5", "group": "O(Si), which leaves", "length_ang": 1.762, "bond_order": 0.74, "charge": -0.98, "hydrogen_bonds_accepted": 0}, {"atoms": "Ge2–O1", "group": "OH", "length_ang": 1.772, "bond_order": 0.78, "charge": -0.86, "hydrogen_bonds_accepted": 0, "angle_from_the_leaving_atom": 102}, {"atoms": "Ge2–O3", "group": "OH", "length_ang": 1.771, "bond_order": 0.78, "charge": -0.87, "hydrogen_bonds_accepted": 0, "angle_from_the_leaving_atom": 113}, {"atoms": "Ge2–O4", "group": "OH", "length_ang": 1.771, "bond_order": 0.78, "charge": -0.87, "hydrogen_bonds_accepted": 0, "angle_from_the_leaving_atom": 112}], "highest_filled_eV": -11.138, "lowest_empty_eV": 0.47, "imaginary_modes_counted_as_real_per_cm": ["2i"]}, "etchant_with_its_waters": {"molecules": "H₃PO₄ + 3 H₂O", "highest_filled_eV": -11.023, "imaginary_modes_counted_as_real_per_cm": ["14i"]}}, "mechanism": "associative: the centre takes a new group, and the bond breaks afterwards", "lowest_path_found": [{"point": "the reactants' complex", "molecules": "GeSiH₆O₄ + H₃PO₄ + 3 H₂O", "free_energy_at_25_C_kJ_per_mol": {"ωB97M-V": 17.7, "PBE0-D3(BJ)": 10.5, "r²SCAN-D4": 7.7, "LC-ωPBE-D3(BJ)": 18.1, "ωB97M-V in C-PCM": 15.2}, "energy_without_thermal_terms_by_ωB97M-V_kJ_per_mol": -55.3, "centre": "Ge2", "centre's_charge": 1.79, "centre's_neighbours": [{"atoms": "Ge2–O5", "group": "O(Si), which leaves", "length_ang": 1.779, "bond_order": 0.7, "charge": -0.97, "hydrogen_bonds_accepted": 1}, {"atoms": "Ge2–O1", "group": "OH", "length_ang": 1.762, "bond_order": 0.81, "charge": -0.88, "hydrogen_bonds_accepted": 0, "angle_from_the_leaving_atom": 108}, {"atoms": "Ge2–O3", "group": "OH", "length_ang": 1.774, "bond_order": 0.76, "charge": -0.85, "hydrogen_bonds_accepted": 1, "angle_from_the_leaving_atom": 110}, {"atoms": "Ge2–O4", "group": "OH", "length_ang": 1.767, "bond_order": 0.8, "charge": -0.86, "hydrogen_bonds_accepted": 0, "angle_from_the_leaving_atom": 105}]}, {"point": "saddle 1", "what": "Between the two ends of its descents, Ge2–O11 forms.", "unstable_mode_per_cm": "51i", "that_mode_mostly_changes": ["Ge2–O11"], "free_energy_at_25_C_kJ_per_mol": {"ωB97M-V": 29.4, "PBE0-D3(BJ)": 28.1, "r²SCAN-D4": 23.4, "LC-ωPBE-D3(BJ)": 32.8, "ωB97M-V in C-PCM": 18.5}, "energy_without_thermal_terms_by_ωB97M-V_kJ_per_mol": -40.5, "centre": "Ge2", "centre's_charge": 1.78, "centre's_neighbours": [{"atoms": "Ge2–O5", "group": "O(Si), which leaves", "length_ang": 1.772, "bond_order": 0.73, "charge": -0.98, "hydrogen_bonds_accepted": 0}, {"atoms": "Ge2–O1", "group": "OH", "length_ang": 1.796, "bond_order": 0.7, "charge": -0.8, "hydrogen_bonds_accepted": 2, "angle_from_the_leaving_atom": 105}, {"atoms": "Ge2–O3", "group": "OH", "length_ang": 1.764, "bond_order": 0.8, "charge": -0.86, "hydrogen_bonds_accepted": 0, "angle_from_the_leaving_atom": 104}, {"atoms": "Ge2–O4", "group": "OH", "length_ang": 1.78, "bond_order": 0.75, "charge": -0.83, "hydrogen_bonds_accepted": 1, "angle_from_the_leaving_atom": 104}, {"atoms": "Ge2–O11", "group": "O(P)", "length_ang": 2.689, "bond_order": 0.1, "charge": -1.05, "hydrogen_bonds_accepted": 0, "angle_from_the_leaving_atom": 175}]}, {"point": "intermediate 1", "what": "an adduct", "molecules": "GeSiH₉PO₈ + 3 H₂O", "free_energy_at_25_C_kJ_per_mol": {"ωB97M-V": 17.3, "PBE0-D3(BJ)": 14.2, "r²SCAN-D4": 5.5, "LC-ωPBE-D3(BJ)": 19.3, "ωB97M-V in C-PCM": 2.2}, "energy_without_thermal_terms_by_ωB97M-V_kJ_per_mol": -55.4, "centre": "Ge2", "centre's_charge": 1.74, "centre's_neighbours": [{"atoms": "Ge2–O5", "group": "O(Si), which leaves", "length_ang": 1.835, "bond_order": 0.62, "charge": -1.01, "hydrogen_bonds_accepted": 0}, {"atoms": "Ge2–O1", "group": "OH", "length_ang": 1.825, "bond_order": 0.65, "charge": -0.8, "hydrogen_bonds_accepted": 2, "angle_from_the_leaving_atom": 94}, {"atoms": "Ge2–O3", "group": "OH", "length_ang": 1.787, "bond_order": 0.75, "charge": -0.87, "hydrogen_bonds_accepted": 0, "angle_from_the_leaving_atom": 94}, {"atoms": "Ge2–O4", "group": "OH", "length_ang": 1.802, "bond_order": 0.71, "charge": -0.83, "hydrogen_bonds_accepted": 1, "angle_from_the_leaving_atom": 94}, {"atoms": "Ge2–O11", "group": "O(P)", "length_ang": 2.024, "bond_order": 0.4, "charge": -0.97, "hydrogen_bonds_accepted": 0, "angle_from_the_leaving_atom": 179}]}, {"point": "saddle 2", "what": "Between the two ends of its descents, H26 moves from O12 to O5.", "unstable_mode_per_cm": "549i", "that_mode_mostly_changes": ["O5–H26", "O12–H26"], "free_energy_at_25_C_kJ_per_mol": {"ωB97M-V": 38.9, "PBE0-D3(BJ)": 33.8, "r²SCAN-D4": 23.4, "LC-ωPBE-D3(BJ)": 39.0, "ωB97M-V in C-PCM": 39.1}, "energy_without_thermal_terms_by_ωB97M-V_kJ_per_mol": -36.4, "centre": "Ge2", "centre's_charge": 1.73, "centre's_neighbours": [{"atoms": "Ge2–O5", "group": "OH(Si), which leaves", "length_ang": 1.96, "bond_order": 0.45, "charge": -0.89, "hydrogen_bonds_accepted": 0}, {"atoms": "Ge2–O1", "group": "OH", "length_ang": 1.794, "bond_order": 0.73, "charge": -0.85, "hydrogen_bonds_accepted": 1, "angle_from_the_leaving_atom": 89}, {"atoms": "Ge2–O3", "group": "OH", "length_ang": 1.787, "bond_order": 0.75, "charge": -0.86, "hydrogen_bonds_accepted": 0, "angle_from_the_leaving_atom": 87}, {"atoms": "Ge2–O4", "group": "OH", "length_ang": 1.802, "bond_order": 0.71, "charge": -0.83, "hydrogen_bonds_accepted": 1, "angle_from_the_leaving_atom": 91}, {"atoms": "Ge2–O11", "group": "O(P)", "length_ang": 1.937, "bond_order": 0.49, "charge": -0.97, "hydrogen_bonds_accepted": 0, "angle_from_the_leaving_atom": 176}], "other_changing_bonds": [{"atoms": "O5–H26", "length_ang": 1.207, "bond_order": 0.41}, {"atoms": "O12–H26", "length_ang": 1.208, "bond_order": 0.42}]}, {"point": "intermediate 2", "what": "an adduct", "molecules": "GeSiH₉PO₈ + 3 H₂O", "free_energy_at_25_C_kJ_per_mol": {"ωB97M-V": 36.1, "PBE0-D3(BJ)": 35.4, "r²SCAN-D4": 26.6, "LC-ωPBE-D3(BJ)": 40.6, "ωB97M-V in C-PCM": 30.1}, "energy_without_thermal_terms_by_ωB97M-V_kJ_per_mol": -45.5, "centre": "Ge2", "centre's_charge": 1.74, "centre's_neighbours": [{"atoms": "Ge2–O5", "group": "OH(Si), which leaves", "length_ang": 2.034, "bond_order": 0.37, "charge": -0.84, "hydrogen_bonds_accepted": 0}, {"atoms": "Ge2–O1", "group": "OH", "length_ang": 1.792, "bond_order": 0.74, "charge": -0.85, "hydrogen_bonds_accepted": 1, "angle_from_the_leaving_atom": 87}, {"atoms": "Ge2–O3", "group": "OH", "length_ang": 1.781, "bond_order": 0.76, "charge": -0.85, "hydrogen_bonds_accepted": 0, "angle_from_the_leaving_atom": 84}, {"atoms": "Ge2–O4", "group": "OH", "length_ang": 1.795, "bond_order": 0.73, "charge": -0.83, "hydrogen_bonds_accepted": 1, "angle_from_the_leaving_atom": 89}, {"atoms": "Ge2–O11", "group": "O(P)", "length_ang": 1.905, "bond_order": 0.53, "charge": -0.96, "hydrogen_bonds_accepted": 0, "angle_from_the_leaving_atom": 177}]}, {"point": "saddle 3", "what": "Between the two ends of its descents, Ge2–O5 breaks.", "unstable_mode_per_cm": "62i", "that_mode_mostly_changes": ["Ge2–O5"], "free_energy_at_25_C_kJ_per_mol": {"ωB97M-V": 35.6, "PBE0-D3(BJ)": 34.8, "r²SCAN-D4": 29.5, "LC-ωPBE-D3(BJ)": 39.2, "ωB97M-V in C-PCM": 29.3}, "energy_without_thermal_terms_by_ωB97M-V_kJ_per_mol": -36.5, "note": "By ωB97M-V, with the thermal terms, it lies under a neighbouring minimum, and so is no barrier from that side.", "centre": "Ge2", "centre's_charge": 1.78, "centre's_neighbours": [{"atoms": "Ge2–O5", "group": "OH(Si), which leaves", "length_ang": 2.576, "bond_order": 0.12, "charge": -0.89, "hydrogen_bonds_accepted": 0}, {"atoms": "Ge2–O1", "group": "OH", "length_ang": 1.77, "bond_order": 0.78, "charge": -0.85, "hydrogen_bonds_accepted": 0, "angle_from_the_leaving_atom": 75}, {"atoms": "Ge2–O3", "group": "OH", "length_ang": 1.765, "bond_order": 0.8, "charge": -0.85, "hydrogen_bonds_accepted": 0, "angle_from_the_leaving_atom": 77}, {"atoms": "Ge2–O4", "group": "OH", "length_ang": 1.796, "bond_order": 0.72, "charge": -0.84, "hydrogen_bonds_accepted": 1, "angle_from_the_leaving_atom": 178}, {"atoms": "Ge2–O11", "group": "O(P)", "length_ang": 1.792, "bond_order": 0.66, "charge": -0.94, "hydrogen_bonds_accepted": 0, "angle_from_the_leaving_atom": 80}], "other_imaginary_modes_counted_as_real_per_cm": ["12i"]}, {"point": "the products' complex", "molecules": "GeH₅PO₇ + SiH₄O + 3 H₂O", "free_energy_at_25_C_kJ_per_mol": {"ωB97M-V": 22.8, "PBE0-D3(BJ)": 15.8, "r²SCAN-D4": 15.0, "LC-ωPBE-D3(BJ)": 24.1, "ωB97M-V in C-PCM": 20.7}, "energy_without_thermal_terms_by_ωB97M-V_kJ_per_mol": -52.7, "centre": "Ge2", "centre's_charge": 1.8, "centre's_neighbours": [{"atoms": "Ge2–O5", "group": "OH(Si), which leaves", "length_ang": 3.505, "bond_order": 0, "charge": -0.9, "hydrogen_bonds_accepted": 1}, {"atoms": "Ge2–O1", "group": "OH", "length_ang": 1.773, "bond_order": 0.77, "charge": -0.83, "hydrogen_bonds_accepted": 1}, {"atoms": "Ge2–O3", "group": "OH", "length_ang": 1.753, "bond_order": 0.84, "charge": -0.87, "hydrogen_bonds_accepted": 0}, {"atoms": "Ge2–O4", "group": "OH", "length_ang": 1.762, "bond_order": 0.81, "charge": -0.87, "hydrogen_bonds_accepted": 0}, {"atoms": "Ge2–O9", "group": "O(P)", "length_ang": 1.8, "bond_order": 0.65, "charge": -0.94, "hydrogen_bonds_accepted": 0}]}], "barrier": {"at_25_C_kJ_per_mol": {"ωB97M-V": 38.9, "PBE0-D3(BJ)": 35.4, "r²SCAN-D4": 29.5, "LC-ωPBE-D3(BJ)": 40.6, "ωB97M-V in C-PCM": 39.1}, "range_over_the_methods_kJ_per_mol": 11.1, "that_range_as_percent_of_ωB97M-V's_barrier": 29, "by_ωB97M-V_it_runs": "from the separate reactants to saddle 2", "its_parts_by_ωB97M-V_kJ_per_mol": {"energy_in_a_vacuum": -93.9, "the_continuum": 57.5, "zero_point_energy": 7.8, "thermal_enthalpy": -7.3, "minus_T_times_entropy": 74.8}, "the_same_rise_by_the_structures'_B3LYP-D4_kJ_per_mol": 32.8}, "rates": [{"celsius": 25, "barrier_by_ωB97M-V_kJ_per_mol": 38.9, "log10_of_the_rate_per_second_with_1_mol_per_L_of_etchant": {"ωB97M-V": 6.0, "PBE0-D3(BJ)": 6.6, "r²SCAN-D4": 7.6, "LC-ωPBE-D3(BJ)": 5.7, "ωB97M-V in C-PCM": 6.0}, "log10_of_the_dilute_rate_constant_from_the_separate_reactants_by_ωB97M-V_L_per_mol_s": 6.0}, {"celsius": 80, "barrier_by_ωB97M-V_kJ_per_mol": 52.4, "log10_of_the_rate_per_second_with_1_mol_per_L_of_etchant": {"ωB97M-V": 5.1, "PBE0-D3(BJ)": 5.8, "r²SCAN-D4": 6.7, "LC-ωPBE-D3(BJ)": 5.0, "ωB97M-V in C-PCM": 5.1}}, {"celsius": 160, "barrier_by_ωB97M-V_kJ_per_mol": 71.8, "log10_of_the_rate_per_second_with_1_mol_per_L_of_etchant": {"ωB97M-V": 4.3, "PBE0-D3(BJ)": 4.9, "r²SCAN-D4": 5.8, "LC-ωPBE-D3(BJ)": 4.3, "ωB97M-V in C-PCM": 4.3}}], "net_reaction": {"about": "That bond's reaction with the neutral reagent, between separate molecules in the continuum with no explicit water, each at 1 mol/L but for water, which is pure. Against eight measured equilibria, ωB97M-V's net reactions are 28 kJ/mol (109%) too favourable for the four in which HF replaces a borate's OH, and 6 (47%) off on average for the rest.", "smiles": "O=P(O)(O)O + [OH][Ge]([OH])([OH])[O][SiH3] >> O=P(O)(O)[O][Ge]([OH])([OH])[OH] + O[SiH3]", "free_energy_at_25_C_kJ_per_mol": {"ωB97M-V": 6.5, "PBE0-D3(BJ)": 6.0, "r²SCAN-D4": 6.7, "LC-ωPBE-D3(BJ)": 7.1, "CCSD(T)": 7.7, "ωB97M-V in C-PCM": 9.4}, "energy_without_thermal_terms_by_ωB97M-V_kJ_per_mol": -1.8}, "other_saddles_or_held_points": {"about": "These are the structures' own B3LYP-D4 energies, with no thermal terms, above the reactants' complex. None is on the paths above.", "list": [{"between": ["the reactants' complex", "an adduct"], "is_a_saddle": true, "energy_kJ_per_mol": 34.2, "changing_bonds_ang": ["Ge–O 2.06", "O–H 1.25", "O–H 1.17"]}, {"between": ["the products' complex", "intermediate 1"], "is_a_saddle": true, "energy_kJ_per_mol": 54.2, "changing_bonds_ang": ["Ge–O 2.06", "O–H 1.21", "O–H 1.20"]}, {"between": ["the products' complex", "an adduct"], "is_a_saddle": true, "energy_kJ_per_mol": 59.6, "changing_bonds_ang": ["Ge–O 2.06", "O–H 1.21", "O–H 1.20", "O–H 1.07", "O–H 1.41"]}]}, "starts_in_the_search": 10135, "series": ["Ge–OSiH₃, with OH or F on the centre, in which what changes is the number of F groups on the centre", "Ge(OH)₃–OSiH₃ with each etchant"], "structures_ang": {"the separate cluster": ["O 1.865 -1.162 -1.121", "Ge 0.266 -0.451 -0.840", "O -0.191 0.815 -1.991", "O -1.086 -1.580 -1.021", "O 0.420 0.152 0.808", "Si -0.483 0.978 1.921", "H 1.944 -1.561 -2.004", "H 0.478 1.516 -2.065", "H -0.996 -2.368 -0.460", "H -0.630 2.396 1.510", "H 0.240 0.899 3.210", "H -1.827 0.366 2.054"], "the reactants' complex": ["O -2.022 1.881 -1.315", "Ge -1.628 1.328 0.311", "O -1.919 -0.410 0.522", "O -2.536 2.233 1.526", "O 0.081 1.706 0.630", "Si 1.040 1.887 1.975", "O 2.345 -0.944 -1.134", "P 1.285 -1.838 -0.425", "O -0.099 -1.698 -0.974", "O 1.855 -3.314 -0.559", "O 1.404 -1.557 1.101", "O 1.510 1.365 -1.790", "O -0.688 0.141 -2.929", "O -0.673 -1.715 2.574", "H -1.620 1.279 -1.994", "H -1.314 -0.933 -0.072", "H -3.488 2.036 1.520", "H 0.602 0.974 3.054", "H 2.427 1.582 1.561", "H 0.958 3.288 2.453", "H 2.034 0.012 -1.394", "H -0.959 -0.209 -3.791", "H 1.857 -3.673 -1.464", "H 0.571 -1.687 1.692", "H 1.043 1.643 -0.973", "H -0.514 -0.635 -2.345", "H 0.781 1.094 -2.393", "H -1.043 -2.608 2.655", "H -1.292 -1.227 1.978"], "saddle 1": ["O 0.815 -0.415 -1.012", "Ge 1.086 1.053 -0.014", "O 1.145 0.699 1.714", "O 0.048 2.401 -0.538", "O 2.731 1.582 -0.408", "Si 4.225 1.557 0.298", "O -3.156 -1.603 0.671", "P -2.384 -0.439 -0.024", "O -3.556 0.500 -0.462", "O -1.742 -1.026 -1.349", "O -1.336 0.221 0.805", "O -1.598 -3.429 1.544", "O 0.832 -2.815 0.516", "O -2.544 2.664 -1.438", "H 1.422 -0.450 -1.773", "H 0.262 0.379 1.981", "H 0.587 3.166 -0.802", "H 5.191 2.045 -0.713", "H 4.585 0.178 0.711", "H 4.254 2.443 1.487", "H -0.698 -3.209 1.180", "H -2.528 2.655 -2.408", "H -0.759 -0.853 -1.375", "H -1.601 2.578 -1.160", "H 0.842 -2.003 -0.033", "H -2.549 -2.350 1.043", "H 1.151 -3.518 -0.071", "H -3.220 1.373 -0.878", "H -1.505 -3.383 2.508"], "intermediate 1": ["O 0.767 -0.492 -1.044", "Ge 0.746 0.940 0.088", "O 1.169 0.679 1.805", "O -0.066 2.447 -0.472", "O 2.425 1.508 -0.387", "Si 3.894 1.428 0.333", "O -2.935 -1.469 0.749", "P -2.262 -0.387 -0.122", "O -3.427 0.574 -0.470", "O -1.731 -1.032 -1.455", "O -1.108 0.299 0.585", "O -1.410 -3.246 1.646", "O 0.923 -2.901 0.371", "O -2.552 2.719 -1.491", "H 1.512 -0.433 -1.664", "H 0.409 0.329 2.297", "H 0.604 3.068 -0.804", "H 4.908 1.882 -0.651", "H 4.229 0.042 0.753", "H 3.973 2.308 1.529", "H -0.528 -3.131 1.190", "H -2.509 2.676 -2.459", "H -0.731 -0.937 -1.518", "H -1.609 2.672 -1.179", "H 0.894 -2.071 -0.156", "H -2.300 -2.214 1.138", "H 1.076 -3.606 -0.277", "H -3.125 1.460 -0.928", "H -1.236 -3.112 2.591"], "saddle 2": ["O 0.771 1.213 0.261", "Ge 0.708 -0.519 -0.200", "O 2.202 -1.456 -0.494", "O -0.908 -1.314 -0.260", "O 0.904 -1.007 1.688", "Si 2.208 -1.743 2.433", "O 0.494 2.351 -2.202", "P 0.167 1.082 -2.919", "O -1.326 0.956 -3.384", "O 0.888 0.966 -4.333", "O 0.537 -0.173 -2.099", "O -0.948 -0.275 3.053", "O -1.421 1.904 1.732", "O -2.839 0.185 -1.445", "H 0.742 1.783 -0.548", "H 2.453 -1.412 -1.431", "H -1.138 -1.729 0.586", "H 3.450 -0.975 2.195", "H 2.366 -3.139 1.970", "H 1.887 -1.737 3.881", "H -2.196 -0.373 -0.937", "H -1.967 0.683 -2.634", "H 1.831 1.202 -4.318", "H -1.677 -0.914 2.992", "H -1.258 0.576 2.591", "H -0.021 -0.667 2.384", "H -0.649 1.739 1.133", "H -3.058 0.925 -0.856", "H -2.203 1.870 1.159"], "intermediate 2": ["O 0.793 1.113 0.192", "Ge 0.705 -0.634 -0.196", "O 2.183 -1.628 -0.174", "O -0.896 -1.438 -0.293", "O 0.695 -0.954 1.812", "Si 1.846 -1.736 2.770", "O 0.982 2.071 -2.369", "P 0.452 0.818 -2.983", "O -1.067 0.863 -3.358", "O 1.073 0.504 -4.410", "O 0.708 -0.425 -2.090", "O -1.306 0.129 2.901", "O -1.726 1.921 0.894", "O -2.599 0.472 -1.342", "H 0.951 1.631 -0.636", "H 2.571 -1.703 -1.060", "H -1.175 -1.797 0.564", "H 3.153 -1.066 2.622", "H 1.927 -3.159 2.388", "H 1.347 -1.599 4.156", "H -2.144 -0.323 -0.979", "H -1.708 0.752 -2.557", "H 2.040 0.603 -4.457", "H -2.045 -0.496 2.974", "H -1.597 0.813 2.244", "H -0.129 -0.521 2.288", "H -1.815 2.865 1.098", "H -2.438 1.145 -0.642", "H -0.779 1.781 0.645"], "saddle 3": ["O -0.818 1.051 2.593", "Ge 0.568 0.467 1.659", "O 1.698 1.656 1.008", "O 1.601 -0.482 2.780", "O -0.873 1.794 -0.013", "Si -2.530 1.738 0.110", "O 1.171 -2.945 -0.242", "P 0.569 -1.579 -0.702", "O 1.505 -0.705 -1.462", "O -0.694 -2.033 -1.501", "O 0.025 -0.874 0.601", "O 0.237 1.466 -2.402", "O -1.667 -0.334 -3.174", "O 2.694 -2.772 1.812", "H -0.838 0.634 3.472", "H 1.230 2.312 0.464", "H 2.131 0.073 3.375", "H -2.967 2.699 1.145", "H -3.111 2.119 -1.202", "H -2.996 0.376 0.461", "H 1.794 -2.907 0.576", "H 0.854 0.734 -2.138", "H -1.085 0.452 -3.041", "H -0.480 1.735 -0.930", "H 0.769 2.151 -2.833", "H -2.564 -0.037 -2.957", "H -1.101 -1.350 -2.147", "H 2.532 -3.488 2.445", "H 2.348 -1.951 2.245"], "the products' complex": ["O 2.506 -0.006 1.316", "Ge 1.347 -0.860 0.280", "O 1.400 -2.595 0.527", "O 1.479 -0.465 -1.433", "O -0.991 -3.336 -0.552", "Si -1.163 -3.651 -2.174", "O -2.419 -1.279 0.383", "P -1.665 -0.004 0.499", "O -0.171 -0.174 0.960", "O -2.298 0.924 1.582", "O -1.635 0.746 -0.880", "O 1.578 2.658 1.110", "O 0.513 2.137 -1.339", "O -0.896 2.963 2.242", "H 3.433 -0.155 1.065", "H 0.575 -3.001 0.150", "H 0.927 2.468 -0.501", "H -0.062 -4.571 -2.537", "H -1.068 -2.401 -2.968", "H -2.472 -4.296 -2.451", "H -0.806 3.024 3.206", "H 2.237 3.355 1.254", "H 1.233 0.479 -1.586", "H 0.025 2.859 1.896", "H 2.035 1.807 1.291", "H -1.562 -2.611 -0.172", "H 0.509 2.875 -1.968", "H -1.740 1.748 1.850", "H -0.849 1.364 -1.050"]}, "run_times": ["search by a learned potential (OrbMol-v2) plus a model of solvation (29 atoms): 818 s on 32 vCPUs (AMD EPYC).", "convergence of saddles, with the descents to their ends, by B3LYP-D4 in C-PCM water, in PySCF, 5 runs (29 atoms): 798 to 1,302 s each on 16 vCPUs (AMD EPYC, Intel Xeon).", "relaxation of the lowest candidates by B3LYP-D4 in C-PCM water, in PySCF, 4 runs (29 atoms): 576 to 663 s each on 16 vCPUs (AMD EPYC).", "vibrations by B3LYP-D4 in C-PCM water, in PySCF, 7 runs (29 atoms): 843 to 1,046 s each on 32 vCPUs (AMD EPYC, Intel Xeon).", "search by a learned potential (OrbMol-v2) plus a model of solvation, 3 runs (12 to 17 atoms): 72 to 428 s each on 16 vCPUs (AMD EPYC, Intel Xeon).", "relaxation of the lowest candidates by B3LYP-D4 in C-PCM water, in PySCF, 4 runs (6 to 17 atoms): 17 to 307 s each on 4 vCPUs (AMD EPYC, Intel Xeon).", "vibrations by B3LYP-D4 in C-PCM water, in PySCF, 3 runs (6 to 12 atoms): 21 to 275 s each on 4 vCPUs (AMD EPYC).", "vibrations by B3LYP-D4 in C-PCM water, in PySCF, 2 runs (14 to 17 atoms): 212 to 235 s each on 16 vCPUs (AMD EPYC, Intel Xeon).", "search by a learned potential (OrbMol-v2) plus a model of solvation, 2 runs (6 to 8 atoms): 18 to 161 s each on 4 vCPUs (AMD EPYC).", "relaxation of the lowest candidates by B3LYP-D4 in C-PCM water, in PySCF (14 atoms): 247 s on 8 vCPUs (Intel Xeon).", "def2-TZVPD single points in PySCF, in four functionals in SMD water, and in ωB97M-V also in C-PCM and a vacuum, 7 runs (29 atoms): 764 to 987 s each on 8 vCPUs (AMD EPYC, Intel Xeon).", "def2-TZVPD single points in PySCF, in four functionals in SMD water, and in ωB97M-V also in C-PCM and a vacuum, 5 runs (6 to 17 atoms): 39 to 298 s each on 4 vCPUs (AMD EPYC)."]}